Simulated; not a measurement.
{"formula": "La3VO5(OH)3", "space_group": "P2_1/m", "property": "surface energy and band edges", "of": {"face": "(0 0 1)", "termination": "2 O, with OH3 at 0.15 Å beneath it as cut"}, "method": {"name": "r²SCAN+U (U = 1 eV on V) on a slab, with HSE06 for the band edges that are marked so", "program": "dft", "known_error": "Magnets with a gap are untested, and on ten faces of other crystals ionisation energies were on average 0.8 eV too low in r²SCAN and 0.4 eV off in HSE06, and up to 1.7 and 1.1 too low. No slab in those tests had a U."}, "notes": ["The slab was started in the crystal's magnetic order, and no other was tried at the face.", "The band edges are the crystal's own, and leave out the face's states in the gap.", "The moments are sizes, for each element's outermost atoms, however deep those lie. Each is within a sphere whose radius is about 0.4 of its atom's shortest bond, so a change in that bond at the face changes the value by that alone.", "The cut breaks 13.2 La–O (2.47 to 2.66 Å) bonds per nm², for the two new faces together.", "In the slab's middle, the orbitals that have a U started from the crystal's own filling. Near its faces they went on from a thinner slab's, which had started from that too. The free atoms were slightly shaken. The outer ions' other fillings weren't searched, and one may lie lower.", "The slab is bare and stoichiometric. A learned potential (PET-OMat) chose its cut and starting positions, from which r²SCAN+U relaxed it, with its middle held. A reconstruction may have been missed.", "The remaining notes are on the crystal's structure and ground state.", "r²SCAN+U can choose the wrong magnetic order, or give one to a crystal that really has none.", "A U can give moments to a compound with one d electron that really has none, as it does the metal SrVO₃, and VO₂, whose ions really pair."], "caution": "Some of these results are doubtful; see the notes after them.", "structure": {"cell": {"a": 5.689, "b": 10.685, "c": 6.405, "beta": 104.53}, "sites": [["La", "2e", 0.2235, 0.25, 0.1993], ["La", "4f", 0.3114, 0.0435, 0.6984], ["V", "2e", 0.8092, 0.25, 0.5284], ["O", "2e", 0.4624, 0.25, 0.9118], ["O", "2e", 0.9457, 0.25, 0.7975], ["O", "4f", 0.0112, 0.628, 0.5962], ["O", "4f", 0.2651, 0.021, 0.0692], ["O", "4f", 0.4565, 0.6325, 0.5397], ["H", "2e", 0.6329, 0.25, 0.9133], ["H", "4f", 0.155, 0.5412, 0.0989]], "relaxed_in": "r²SCAN+U (U = 1 eV on V)", "starting_structure": "a calculated one from the Materials Project", "slab": {"atoms": 90, "thickness_A": 18.6, "surface_cell": {"a": 5.69, "b": 10.69, "gamma": 90.0}}}, "values": {"surface_energy_J_per_m2": 0.6, "ionisation_energy_eV": 3.64, "electron_affinity_eV": 1.78, "ionisation_energy_hse06_eV": 4.65, "electron_affinity_hse06_eV": 1.17, "gap_at_face_eV": 1.73, "filled_surface_states_above_valence_top_eV": 0.13, "tensile_surface_stress_averaged_over_directions_N_per_m": 1.7, "outer_atoms_move_out_from_slab_middle_A": {"O": 0.28}, "moment_within_spheres_of_topmost_atoms_μB": {"V": 0.71}, "their_moment_within_spheres_in_the_crystal_μB": {"V": 0.72}}, "ground_state": {"method": "r²SCAN+U", "program": "dft", "energy_above_hull_meV_per_atom": 0, "magnetic_order": "ferromagnetic", "kind_of_order_is_decided_in_this_method": false}, "notes_on_the_results": {"notes": ["Relaxing moves H atoms by up to 2.0 Å, so the values are of a face that has rearranged, and may no longer end as it was cut.", "In HSE06 the crystal and the slab may have their open shells in different states, so its band edges are less sure.", "The remaining notes are on the crystal's structure and ground state.", "The magnetic order is undecided, since the lowest states are too close to rank with confidence.", "The gap depends on the order: in r²SCAN+U and on the same k-points, another state, with opposed spins and no net moment, has a gap that is 0.05 eV wider."]}, "run_times": {"this_property": ["The learned potential PET-OMat, first guess at the structure, which DFT may not use (30 atoms): 10 s on 4 vCPUs (AMD EPYC).", "The learned potential PET-OMat, screening and relaxations of candidate slabs, 5 runs: from 7 s (at most 96 atoms) to 15 min (at most 96 atoms, 12 faces) on 16 vCPUs (AMD EPYC), summing to 31 min.", "r²SCAN+U relaxation in a fixed cell, 9 runs (spin-polarised): from 48 s (30 atoms, 32 k-points, 6 steps) to 13 min (150 atoms, 6 k-points, cell with vacuum, 8 steps) on 16 vCPUs (AMD EPYC), summing to 44 min.", "r²SCAN+U single point, 12 runs (spin-polarised): from 17 s (30 atoms, 32 k-points) to 5.7 min (180 atoms, 6 k-points, cell with vacuum) on 16 vCPUs, summing to 20 min.", "r²SCAN+U single point with band energies, 3 runs (spin-polarised, cell with vacuum): from 4.5 min (90 atoms, 8 k-points, bands at 22 k-points) to 14 min (180 atoms, 6 k-points, bands at 14 k-points) on 16 vCPUs (AMD EPYC), summing to 28 min.", "r²SCAN+U single point with band energies (30 atoms, 18 k-points, bands at 1 k-point, spin-polarised): 31 s on 4 vCPUs (AMD EPYC).", "HSE06 single point with band energies (30 atoms, 18 k-points, bands at 3 k-points, spin-polarised): 52 s on 16 vCPUs (AMD EPYC).", "HSE06 single point (60 atoms, 6 k-points, spin-polarised, cell with vacuum): 81 min on 16 vCPUs (AMD EPYC).", "HSE06 single point, 2 runs (2 k-points, spin-polarised, cell with vacuum): 39 min (90 atoms) and 64 min (120 atoms) on 32 vCPUs (AMD EPYC).", "Together these used 110 vCPU-hours.", "These runs were for 3 cuts of its faces together."]}}